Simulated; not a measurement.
{"material": "P2₁ HfZrO₄(001) on Fm-3m Cu(100)", "what": "A dielectric film's permittivity, and the inverse capacitance of its ideal interface, calculated in r²SCAN+rVV10", "check_against_measurements": "The interface capacitance from this method failed its check against measurements, so it is only an ideal, abrupt interface's and shouldn't be taken for a real device's. On six measured capacitors it did worse than guessing, being about 60 m²/F too low for two of amorphous Al₂O₃, for which sapphire stood in, and from 7 too low to 9 too high for the others. The permittivities were far better than guessing, but also missed the bars that were set beforehand: the static one through a few crystals with soft modes, and the electronic one narrowly.", "cell": {"method": "Both lattices are from r²SCAN+rVV10 in VASP, and the electrode is strained to fit the film. This is the pair's smallest fit, whose faces needn't be those that would grow. The learned potential PET-MAD, with D3's dispersion, relaxed 32 placings and chose the endings and how the two lie. r²SCAN+rVV10 in our DFT code then relaxed the stack to 0.01 eV/Å, within any symmetry that it nearly had, and with the electrode's last 3 Å held where that potential left it. The DFT runs have no spin. It wasn't searched for unstable modes, and nothing tests whether the two would react.", "film": {"bulk_lattice_lengths_A": [5.039, 5.06, 5.247], "atoms": 60, "thickness_between_outer_atoms_A": 25.8, "plane_at_the_interface_before_relaxing": "1 O"}, "electrode": {"bulk_lattice_lengths_A": [3.569, 3.569, 3.569], "atoms": 24, "thickness_between_outer_atoms_A": 8.9, "plane_at_the_interface_before_relaxing": "4 Cu", "strain_in_the_plane": "+0.2% and −0.2%"}, "shortest_distance_across": "2.02 Å, from the electrode's Cu to the film's O"}, "warnings": ["The film is one ordered cell that stands in for an alloy, and its face is named on that cell's axes."], "definitions": "The permittivity is along the film's normal. For a film of thickness t, 1/C per area is t/(ε ε₀) plus this one interface's inverse capacitance, and a capacitor's other interface adds its own. t counts from where the film would begin if all its atoms had the density of its middle, and each Å by which that plane is moved into the film adds 11.29/ε m²/F. A negative value only means that the film acts thinner than t. The added oxide thickness is the same quantity in Å of SiO₂. The electrode's imperfect screening is included. A small part of that, the Fermi level's rise within its bands, was worked out from its levels outside the program. Here t counts from 1.36 Å above the electrode's highest atom. Our DFT code's own output counts t from the input's dielectric_boundary, midway between the two sides, and lacks that small part, so it prints another value.", "with_relaxed_ions": {"method": "r²SCAN+rVV10, on 5×5 k-points with 0.15 eV of Gaussian smearing. A charged sheet over the film draws in 3×10¹² electrons per cm², and the values come from a straight line through the potential's change in the film. The ions relax in its field, at 0 K, with the film free along its normal and in shear but clamped in its plane. Constant forces cancel those that the first relaxation left.", "program": "Our DFT code (PAW, 500 eV)", "known_error": "The permittivity was a median of 4% from measurements at room temperature, on 39 crystals, but four of the five measured above 30 came out 18 to 110% too high. The inverse capacitance failed its check, and in trials on about 40 stacks a thicker film, a tighter relaxation or an electrode's finer k-mesh moved it by up to 0.8 m²/F, but for one that then fell into another structure.", "errors_from_the_lines_bend_and_any_leak_alone": {"permittivity": 0.2, "inverse_capacitance_m2_per_F": 0.07}, "static_permittivity": 19.8, "inverse_interface_capacitance_m2_per_F": 0.9, "added_oxide_thickness_A": 0.3}, "with_frozen_ions": {"method": "r²SCAN+rVV10, on 5×5 k-points with 0.15 eV of Gaussian smearing. A charged sheet over the film draws in 3×10¹² electrons per cm², and the values come from a straight line through the potential's change in the film. The ions are frozen.", "program": "Our DFT code (PAW, 500 eV)", "known_error": "The permittivity was 5% too high on average, against 36 measured crystals. This inverse capacitance wasn't compared with measurements. A k-mesh twice as fine moved it by up to 0.3 m²/F on ten electrodes. VASP repeated it within 0.5 on five of the six stacks that had a value in both codes.", "warnings": ["Some of these results are doubtful; see the notes after them."], "errors_from_the_lines_bend_and_any_leak_alone": {"permittivity": 0.02, "inverse_capacitance_m2_per_F": 0.2}, "electronic_permittivity": 4.79, "inverse_interface_capacitance_m2_per_F": 0.2, "added_oxide_thickness_A": 0.1, "notes_on_the_results": {"warnings": ["The gate stack's results may be far off because 0.1% of the carriers leaked into the film. Try fewer carriers or a smaller smearing width. If the film atoms closest to the channel are conducting, move dielectric_boundary past them."]}}, "bulk_crystal": {"method": "The dielectric response of the film's bulk crystal in r²SCAN+rVV10, along the film's normal, at 0 K and in a fixed cell", "program": "our DFT code", "known_error": "Against measurements, the electronic value was 5% too high on average (41 crystals). The static one was a median of 5% off (43), but up to 60% too high where a mode is soft, and over three times too high in rutile.", "pressure_at_this_lattice_GPa": 0.3, "static_permittivity": 19.9, "electronic_permittivity": 4.82}, "structure": {"about": "As relaxed above. The first 60 atoms are the film's.", "cell_in_the_plane_A": [[5.039, 0.0], [0.0, 5.06]], "symbols": "O O Zr Zr O O O O Hf Hf O O O O Zr Zr O O O O Hf Hf O O O O Zr Zr O O O O Hf Hf O O O O Zr Zr O O O O Hf Hf O O O O Zr Zr O O O O Hf Hf O O Cu Cu Cu Cu Cu Cu Cu Cu Cu Cu Cu Cu Cu Cu Cu Cu Cu Cu Cu Cu Cu Cu Cu Cu", "positions_A": "4.95 1.18 42.28; 2.50 3.88 42.11; 3.77 2.46 41.33; 1.17 -0.01 41.18; 2.24 1.54 40.47; 4.91 3.72 40.22; 4.87 1.20 39.68; 2.26 4.12 39.37; 1.16 2.47 38.75; 3.80 -0.05 38.44; 2.77 1.67 37.85; 0.13 3.73 37.47; 0.13 1.21 37.12; 2.81 4.25 36.68; 3.82 2.46 36.11; 1.15 5.01 35.80; 2.14 1.74 35.23; 4.83 3.74 34.76; 4.81 1.21 34.50; 2.16 4.27 34.02; 1.14 2.47 33.48; 3.83 5.01 33.15; 2.82 1.75 32.61; 0.16 3.74 32.12; 0.16 1.21 31.91; 2.85 4.31 31.39; 3.83 2.47 30.85; 1.15 5.00 30.53; 2.12 1.78 29.99; 4.82 3.74 29.46; 4.81 1.21 29.27; 2.15 4.29 28.76; 1.14 2.47 28.23; 3.84 5.00 27.89; 2.83 1.76 27.37; 0.17 3.74 26.86; 0.16 1.21 26.65; 2.86 4.31 26.13; 3.83 2.47 25.59; 1.15 5.00 25.27; 2.13 1.77 24.73; 4.82 3.74 24.22; 4.82 1.21 23.99; 2.16 4.27 23.51; 1.15 2.48 22.96; 3.84 5.00 22.64; 2.82 1.73 22.10; 0.16 3.74 21.63; 0.14 1.21 21.34; 2.84 4.27 20.88; 3.82 2.48 20.31; 1.16 5.00 20.01; 2.17 1.72 19.46; 4.88 3.73 19.03; 4.88 1.16 18.56; 2.22 4.19 18.21; 1.19 2.51 17.67; 3.81 4.98 17.34; 2.66 1.51 16.81; 4.95 3.52 16.47; 1.21 0.79 6.00; 4.99 2.06 7.72; 1.21 0.79 9.49; 4.99 2.06 11.25; 1.20 0.82 13.05; 4.99 2.06 14.87; 3.73 0.79 6.00; 2.47 2.06 7.72; 3.74 0.79 9.50; 2.47 2.05 11.26; 3.75 0.82 13.05; 2.47 2.02 14.86; 1.21 3.32 6.00; 4.99 4.59 7.72; 1.22 3.33 9.50; 4.99 4.58 11.29; 1.21 3.30 13.06; 4.99 4.67 14.78; 3.73 3.32 6.00; 2.47 4.59 7.72; 3.73 3.33 9.50; 2.47 4.59 11.27; 3.73 3.30 13.04; 2.48 4.57 14.69"}, "run_times": ["structure search with the learned potential PET-MAD and D3 (84 atoms): 187 s on 16 vCPUs (AMD EPYC).", "r²SCAN+rVV10 relaxation of the stack in our DFT code (84 atoms): 1,000 s on 16 vCPUs (Intel Xeon).", "r²SCAN+rVV10 gating of the stack with frozen ions in our DFT code (84 atoms): 1,012 s on 16 vCPUs (Intel Xeon).", "r²SCAN+rVV10 gating of the stack with relaxed ions in our DFT code (84 atoms): 2,004 s on 32 vCPUs (AMD EPYC).", "r²SCAN+rVV10 dielectric response of the bulk crystal in our DFT code (12 atoms): 72 s on 16 vCPUs (AMD EPYC)."]}